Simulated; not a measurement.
{"formula": "TiNi5Ge", "space_group": "P4/mmm", "property": "optical response and colour of a metal", "method": {"name": "r²SCAN", "program": "dft", "known_error": "In our tests on 21 metals, its reflectance near 633 nm missed the measured one by 4 percentage points in the median, but by 19 to 28 in copper, TiN and AuAl₂, and in an earlier test by 38 in VN."}, "notes": ["The spectrum is that of independent particles, without local fields or spin–orbit coupling. The free electrons' damping isn't calculated, but taken as 0.1 eV. The transitions between bands are smeared by 0.1 eV, and their lifetimes, which would smooth peaks and dips, are left out.", "A reflectance is a flat surface's at normal incidence, and the colour is that of its mirror reflection in daylight. They and ε are means over polarisations. The film is free-standing and has that mean ε, and the sunlight is AM1.5G. The sphere is far smaller than the wavelength, and a value for a range is a mean over photon energy.", "The lowest plasmon is taken as the first energy at which ε₁ rises through zero with an ε₂ under 2, or under 5 if that zero is sharp. The strongest peak of energy loss can lie far higher. Over 8 eV ε₁ often grazes zero, so the plasmon can be many eV wide, and another zero could have counted. Its energy hasn't been tested against measurement."], "values": {"unscreened_plasma_energy_of_free_electrons_eV": 2.62, "least_unscreened_plasma_energy_over_polarisations_eV": 2.52, "polarisation_of_plasmon_and_onset": "none, as they are those of the mean ε", "lowest_plasmon_eV": 14.66, "interband_onset_eV": null, "reflectance_percent": {"450 nm": 63, "550 nm": 68, "633 nm": 66, "650 nm": 66}, "permittivity_at_633_nm": {"ε1": -1.3, "ε2": 43}, "interband_ε2": {"0.5 eV": 12, "0.75 eV": 23, "1 eV": 34, "1.25 eV": 51, "1.5 eV": 52, "2 eV": 42, "3 eV": 16, "5 eV": 8.3}, "plasmonic_quality_−ε1/ε2_at_633_nm": 0.03, "colour_CIELAB": {"L*": 85, "a*": -3, "b*": 4, "C*": 5}, "sunlight_absorbed_by_an_opaque_piece_percent": 37, "daylight_through_a_10_nm_film_percent": 11, "width_of_hyperbolic_range_eV": 0.0, "absorption_of_a_small_sphere_in_water_um2_per_um3": {"400 to 700 nm": 11, "700 to 1350 nm": 2.1}, "mean_interband_ε2_from_800_to_2500_nm": 36}, "structure": {"cell": {"a": 3.632, "c": 6.442}, "sites": [["Ti", "1a", 0, 0, 0], ["Ni", "1c", 0.5, 0.5, 0], ["Ni", "4i", 0, 0.5, 0.2703], ["Ge", "1d", 0.5, 0.5, 0.5]], "relaxed_in": "r²SCAN", "starting_structure": "a calculated one from the Alexandria database"}, "ground_state": {"method": "r²SCAN", "program": "dft", "energy_above_hull_meV_per_atom": 64, "magnetic_order": "none"}, "notes_on_the_results": {"notes": ["The free electrons' plasma energy is 2.62 eV (2.7 across c and 2.5 along c). The mean ε₁ first rises through zero at 0.35 eV, but with an ε₂ of 21 that is too damped to count as a plasmon. The lowest zero that is sharp, or has little loss, is the plasmon at 14.66 eV.", "Up to 8 eV, the mean ε₂ of the transitions between bands has a local peak of 54 at 1.4 eV. It is already over 1 at 0.3 eV, the lowest energy that is looked at, so no onset is given. A clear window, in which it stays under 1 just above the plasmon, is looked for only where the plasmon lies under 5 eV.", "At 633 nm, by axis, ε is −5.3 + 35i across c and 6.8 + 59i along c. Depending on the polarisation, it reflects 65% across c and 68% along c, a contrast of 3 points.", "The absorption of a small sphere of it in water has no strong, clear peak between 0.5 and 5 eV, but rises to 64 μm² per μm³ by 5 eV. The sphere's plasmon needs ε₁ near −3.5 and a small ε₂.", "From 1.78 eV to 2.00 eV, ε₁ is negative for one polarisation and positive for another. But to count as hyperbolic it has to be larger in size than ε₂ in both, and no such range is 0.05 eV wide. Within that stretch it comes nearest at 1.92 eV, where ε is −6.3 + 38i across c and 12 + 56i along c."]}, "run_times": {"this_property": ["r²SCAN single point with independent-particle optics (7 atoms, 720 k-points, 180-point k-mesh for the optics, 117 bands, k·p interpolation between the k-points): 82 s on 4 vCPUs (AMD EPYC)."]}}